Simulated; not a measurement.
{"formula": "NbFeSb", "space_group": "F-43m", "property": "point defect", "of": {"defect": "Se on Sb's site"}, "method": {"name": "HSE06 supercell at one k-point, with the atoms held where r²SCAN left them after a search in PBEsol, and corrected for its size", "program": "VASP 6.6.1, with our DFT code for the band gap and the permittivities, and pydefect 0.10.1 for the correction"}, "notes": ["Charges from +1 to −1 were calculated, in a supercell of 48 atoms whose images lie 10.3 Å apart. There, at one mean-value k-point, away from Γ, VASP relaxed ten defect structures with PBEsol, and then, with r²SCAN, the best at each charge that the defect held. A relaxation stops, often at its first step in the second functional, once it is predicted to gain under 4 meV more in the first or 8 meV in the second, and that gain is counted. One that runs out of steps may have up to 50 meV left. The size correction (after Kumagai and Oba) uses a static permittivity of 41.", "Only the nearest neighbours are listed, so longer bonds may be left out.", "HSE06 may make the gap of a non-magnetic compound of Fe far too wide, as it does pyrite's by over 1 eV, so levels may lie nearer one edge or both than is given."], "caution": "Some of these results are doubtful; see the notes after them.", "values": {"host_band_gap_eV": 1.26, "stable_charges": null, "transition_levels": [{"charges": "+1/0", "above_valence_band_eV": null, "below_conduction_band_eV": null}]}, "structure": {"cell": {"a": 5.925}, "sites": [["Nb", "4a", 0, 0, 0], ["Fe", "4c", 0.25, 0.25, 0.25], ["Sb", "4b", 0.5, 0.5, 0.5]], "relaxed_in": "r²SCAN", "starting_structure": "a calculated one from the Materials Project"}, "ground_state": {"method": "r²SCAN", "program": "our DFT code", "energy_above_hull_meV_per_atom": 0, "magnetic_order": "none"}, "notes_on_the_results": {"notes": ["VASP then ran HSE06 on two of the defect's structures and on the perfect cell, with the atoms held. Those are the states that were stable in r²SCAN or might become so, and the hybrid hasn't tested any other charge. The valence-band top is the perfect cell's highest level, moved by r²SCAN's step from its k-point to the true top, and the gap of 1.3 eV is HSE06's by our DFT code. These values leave out spin–orbit coupling, which hardly changes the ground state's gap.", "In a hybrid, at least one of this crystal's defects came out stable throughout the gap with its spin spread over many atoms. So the host's own atoms probably take moments in any cell that has spin, which then lies far too low beside those that were run without it. No charge or level here is settled.", "As the Fermi level rises through the gap, the defect's charge seems to go from +1 to 0. (+1/0) came out shallow: no deeper state of its electron was found, and a hydrogen-like model with a calculated band mass of 0.33 free-electron masses binds it by under 0.01 eV. No negative state was found to be stable in the gap.", "Counting from the valence-band top, the study from r²SCAN's energies, in the same gap, has (+1/0) shallow, under 0.01 eV from the conduction-band bottom by a hydrogen-like model.", "At a charge of +1, it has 4 Fe at 2.47 Å and 6 Nb at 2.94 Å, where Sb had 4 Fe at 2.57 Å and 6 Nb at 2.96 Å.", "In HSE06 some of the charge is in a band at a charge of 0, so that state is left out.", "This method can miss carriers that trap themselves on low-spin Co in its oxides, so it may miss one on Fe here, and a shallow level may in truth be deep. At a charge of −1 the extra electrons spread widely from each of the search's usual starting structures that settled in PBEsol, whose conduction band lies too low. So four distorted starting structures were relaxed again at a k-point where that band lies 0.50 eV higher. None gave a settled structure with those electrons localised in the gap. A DX centre isn't ruled out.", "These further numbers aren't settled. A state at a charge of 0 isn't counted, since some of the charge is in a band. If it is counted, then by HSE06's own states, at +1 and 0, (+1/0) lies 0.12 eV inside the valence band, and the charge is 0 throughout the gap. The energy of so spread an electron depends on the cell. At its one k-point, the perfect crystal's lowest empty level lies 0.45 eV above the conduction-band bottom, and the electron gains up to 0.16 eV by exchange with itself.", "The remaining notes are on the crystal's structure and ground state.", "Without spin–orbit coupling, a narrow gap in r²SCAN of a compound of Sb, Te, Hg or Tl can be too wide as well as too narrow."], "on_the_method": {"known_error": "Twenty donors' levels were 0.13 eV from measured ones on average, but the eight deeper than 0.1 eV were 0.3 off and the worst 1.2."}}, "run_times": {"this_property": ["Our DFT code, r²SCAN single point (3 atoms, 6×6×6 k-mesh): 4 s on 4 vCPUs (AMD EPYC).", "Our DFT code, HSE06 single point with band energies (3 atoms, 7×7×7 k-mesh, bands at 4 k-points): 35 s on 16 vCPUs (AMD EPYC).", "Our DFT code, r²SCAN single point with band energies (3 atoms, 7×7×7 k-mesh, bands at 4 k-points): 4 s on 4 vCPUs (AMD EPYC).", "Our DFT code, r²SCAN DFPT Γ-point phonons, permittivity and Born charges with their ground state (3 atoms, 432 k-points, further k-points of its own for the field's response): 15 s on 4 vCPUs (AMD EPYC).", "pydefect, finite-size charge corrections, 10 runs: 2 s each on 4 vCPUs, summing to 20 s.", "Its runs, timed or not, include those on the perfect crystal, and the semilocal search for the defect's structures."]}}